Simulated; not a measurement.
{"step": "Ru(CO)5* → Ru(CO)4* + CO*", "covered_by": "Al*, 24 in the cell, or 14.9 a nm²", "face": "RuAl(100)", "about": "Part of a network of reactions for the thermal atomic layer deposition of RuAl on itself. The slab was cut from the crystal at rev-vdW-DF2's lattice (a = 2.993 Å), and is 8.8 Å thick, with its lowest 57% of atoms held and Al outermost. In rev-vdW-DF2 it had the lowest surface energy of 8 endings of 5 low-index faces that aren't polar, each in its smallest cell, at chemical potentials midway between those of the film's equilibria with its two neighbouring solids. In rev-vdW-DF2's tests of this slab with Cl, CO and an adatom, a finer k-mesh than the energies' moved an energy of adsorption by up to 0.02 eV (0.9%), a wider cell (where the site was the same) by 0.02 eV (0.9%), and more held layers by 0.02 eV (1.2%), where the percentages are of those energies' mean size.", "method": "Plane-wave PAW DFT in our DFT code. rev-vdW-DF2 made the structures and vibrations, from starts that learned potentials proposed, and r²SCAN+rVV10, optB88-vdW and RPBE are single points on those structures. optB88-vdW is close kin to rev-vdW-DF2, so their agreement shows little. RPBE has no dispersion, so it binds large fragments too weakly, to the slab and to each other. A star marks what is adsorbed. Energies are electronic, with no zero-point energy unless they say so. PET-MAD ran with D3 dispersion. The slab is Al72Ru54, with its lowest 72 atoms held, in a cell of 1.61 nm² by 27.5 Å, with a dipole correction. Its k-mesh is 2×2 shifted for structures and 3×3 for energies, which are extrapolated from a Gaussian smearing of 0.2 eV. Each energy had a search for lower electronic states. rev-vdW-DF2's also tested for a magnet, and the other methods have spin only where it found one. In a bond or a structure the slab's atoms are marked (s) and the layer's (l), and z is from the slab's highest atom under the layer alone. Atoms count as bonded within 1.22 times the sum of their covalent radii plus 0.1 Å, and hollows of different stacking aren't told apart. Wavenumbers are with the slab held still, so by the reduced mass the stretch of a bond to one of its atoms is too low, by up to about half where that atom is much the lighter. The layer is held still too, so the stretch of a heavy atom's bond to one of its light atoms can be several times too low. The layer serves as the surface. Its atoms stay near their places in the lowest arrangement found in which all touch the slab, and none of the slab's moves by over about 1.8 Å. Each energy is taken against that layer alone. Whatever the equation names is added to the whole layer. Whether such a layer would form, or last at a process's temperature, isn't tested here. Each reactant and product is at its lowest found, in a cell of its own with the whole layer.", "the_layer_alone_in_rev-vdW-DF2": {"copies_by_their_bonds": {"Al to 4 Al and 1 Ru": 12, "Al to 4 Al": 6, "no bond to the slab": 6}, "contacts_of_bonding_length_between_copies": {"Al–Al": 60}}, "search": "The learned potential PET-MAD began 18 scans and 40 guesses with the bonds half made, and refined the lowest. DFT tried 1 of its lowest paths, and a lower one may exist. Moves between sites are taken to be faster than the step.", "known_errors": ["Against 15 barriers of small molecules on Ru, Rh, Ir and NiAl, derived from measurements (three are those of functionals that match molecular beams, one of them RPBE), the mean absolute error was 0.41 eV (46% of the mean size) in rev-vdW-DF2, 0.50 (55%) in r²SCAN+rVV10, 0.35 (39%) in optB88-vdW and 0.16 (18%) in RPBE. On average rev-vdW-DF2 put the 7 from the gas 0.56 eV (77%) too low, the 5 splittings on the surface 0.29 eV (31%) too low and the 3 recombinations 0.28 eV (22%) too high. In rev-vdW-DF2, 29 differences between them of over 0.2 eV (0.87 on average) were 58% off, and 86% had the right sign. So rev-vdW-DF2 missed our pass mark (0.2 eV and 25%, with differences under 50% off and 85% right in sign). RPBE met it. Trends between faces are barely tested. No measured case had a halogen, a precursor or a large ligand, or was on Mo or a silicide.", "In all 26 whole reactions that were checked against tabulated enthalpies (of metal halides, carbonyls and RuO₄), all four methods put the way from the gaseous precursor to the film too far uphill, by a mean 1.6 to 1.9 eV a molecule (47% to 57% of the mean size). Their spread doesn't show this error, and how it's shared among the steps is unknown.", "That check is of clean faces. Among spectators only two values were checked, water's binding among O on Ru and CO's barrier to burning among O on Rh (with 0.44 of a layer, against the measured 0.5), and the mean absolute error was 0.18 eV (20% of the mean size) in rev-vdW-DF2, 0.33 (37%) in r²SCAN+rVV10, 0.18 (21%) in optB88-vdW and 0.27 (30%) in RPBE. These are too few for a pass.", "A lower arrangement may exist. A fragment that is no step's reactant has seldom had such a start.", "Of 161 random states and tops on covered faces, a search twice as long from another seed found one lower by over 0.1 eV for 29 (18%), by 1.12 eV at most, and only a higher one for 25. It found one for 1 of the 2 that had none.", "In 14 random cases with no spin in the narrower cells, VASP's r²SCAN+rVV10 gave the saddles' heights over their two ends within 0.008 eV of this program's on average (1.0% of their mean size), and 0.04 eV at worst."], "outcome": "The top is a saddle that was converged on DFT's forces, with a negative curvature along its mode. DFT relaxations from its two sides gave the structures before and after it. Those could stop at 0.05 eV/Å, so either may be a shelf and no true minimum.", "top_above_the_reactants_eV": {"covered": {"rev-vdW-DF2": 0.2, "r²SCAN+rVV10": 0.21, "optB88-vdW": 0.15, "RPBE": 0.11, "range": "0.10 eV, 60% of their mean size (0.06 eV without RPBE)"}, "clean": {"rev-vdW-DF2": 0.28, "r²SCAN+rVV10": 0.5, "optB88-vdW": 0.13, "RPBE": -0.24}}, "top_above_the_free_molecule_eV": {"covered": {"rev-vdW-DF2": -2.2, "r²SCAN+rVV10": -2.59, "optB88-vdW": -2.44, "RPBE": 0.16, "range": "2.75 eV, 149% of their mean size (0.39 eV without RPBE)", "signs": "differ, but only by RPBE's"}, "clean": {"rev-vdW-DF2": -1.9, "r²SCAN+rVV10": -1.81, "optB88-vdW": -2.03, "RPBE": -0.65}}, "rise_of_the_top_from_the_clean_face_eV": {"rev-vdW-DF2": -0.3, "r²SCAN+rVV10": -0.78, "optB88-vdW": -0.42, "RPBE": 0.81, "range": "1.59 eV, 275% of their mean size (0.48 eV without RPBE)", "signs": "differ, but only by RPBE's"}, "rates": {"about": "By transition-state theory, at kT/h over the highest in free energy of the top and the two sides, with no tunnelling, diffusion or count of equivalent paths. Where two fragments meet, a constant is per site, and is to be multiplied by both coverages. The adsorbate's atoms vibrate harmonically on a rigid slab, with imaginary modes and those under 50 cm⁻¹ raised to that, which understates the entropy of what is loosely bound. They leave out the layer's own vibrations and the entropy of its arrangements. The products apart have no energy here, so no rise to them is counted.", "°C": [200, 300, 400], "forward": {"rev-vdW-DF2_zero_point_change_to_the_top_eV": -0.02, "rev-vdW-DF2_prefactor_over_the_top_at_300_°C_per_s": "3.7e+12", "log10_rate_constant_per_s": {"rev-vdW-DF2": [10.7, 11.0, 11.3], "r²SCAN+rVV10": [10.6, 11.0, 11.2], "optB88-vdW": [11.2, 11.4, 11.6], "RPBE": [11.6, 11.8, 11.9], "range": [1.0, 0.8, 0.7], "range_without_RPBE": [0.6, 0.4, 0.4]}}, "from_the_gas": {"about": "Of an ideal gas that is trapped at every collision, and then either leaves or takes this step, on 15 sites a nm².", "collisions_per_site_and_s_at_10_Pa": [5200.0, 4700.0, 4400.0], "log10_chance_per_collision": {"rev-vdW-DF2": [0.0, 0.0, 0.0], "r²SCAN+rVV10": [0.0, 0.0, 0.0], "optB88-vdW": [0.0, 0.0, 0.0], "RPBE": [-9.1, -8.8, -8.6], "range": [9.1, 8.8, 8.6], "range_without_RPBE": [0.0, 0.0, 0.0]}}}, "in_rev-vdW-DF2": {"apart": {"Ru(CO)5*": "Ru to 4 Al; C to 5 Al (×2); O to 2 Al (×2); C to 1 Al"}, "along_the_path": {"before": {"eV_against_the_top_on_the_structures_mesh": -0.2, "parting_Ru1–C2_Å": 2.3, "bonded": "Ru to 4 Al; C to 5 Al (×2); O to 2 Al (×2); C to 1 Al"}, "top": {"eV_against_the_top_on_the_structures_mesh": 0.0, "parting_Ru1–C2_Å": 2.83, "bonded": "Ru to 4 Al; C to 5 Al (×2); O to 2 Al (×2); C to 1 Al"}, "after": {"eV_against_the_top_on_the_structures_mesh": -0.89, "parting_Ru1–C2_Å": 3.63, "bonded": "Ru to 4 Al; C to 5 Al (×2); O to 2 Al (×2)"}}, "at_the_top": {"bonds_to_the_slab_Å": {"Ru1–Al(l)": [2.57, 2.69, 2.85, 2.87], "C2–Al(l)": [2.01, 2.14, 2.24, 2.45], "C2–Al(s)": [2.08], "O3–Al(l)": [1.84, 1.87], "C4–Al(l)": [2.08], "C10–Al(l)": [2.01, 2.12, 2.46, 2.46], "C10–Al(s)": [2.21], "O11–Al(l)": [1.83, 1.87]}, "own_bonds_Å": {"C2–O3": 1.51, "Ru1–C4": 2.15, "C4–O5": 1.18, "Ru1–C6": 1.9, "C6–O7": 1.16, "Ru1–C8": 1.88, "C8–O9": 1.16, "Ru1–C10": 2.39, "C10–O11": 1.5}, "bader_charge_e": -6.91, "bader_charges_e": {"Ru1": -0.01, "C2": -1.59, "O3": -1.38, "C4": 0.49, "O5": -1.08, "C6": 0.84, "O7": -1.11, "C8": 0.91, "O9": -1.11, "C10": -1.46, "O11": -1.41}, "work_function_eV": {"the_layer_alone": 4.27, "with_it": 4.74}, "wavenumbers_cm-1": "49i 48 55 76 84 85 105 123 187 235 275 294 330 348 361 375 385 403 410 442 475 476 482 506 515 538 562 573 782 813 1805 1945 1986", "structure_Å": "Ru1 0.00 0.00 4.04; C2 0.35 1.88 1.96; O3 1.42 2.74 2.60; C4 -1.20 1.70 4.61; O5 -1.44 2.16 5.66; C6 1.20 0.34 5.47; O7 1.83 0.58 6.42; C8 -1.10 -1.06 5.14; O9 -1.77 -1.68 5.84; C10 -1.48 -0.11 2.17; O11 -2.51 -1.14 2.51; Al(l) -1.56 1.87 2.56; Al(l) 2.72 -0.33 3.21; Al(l) 0.54 -0.21 1.54; Al(l) 0.59 -2.49 3.22; Al(s) 0.50 1.86 -0.11; Al(l) 2.79 1.90 1.65; Al(l) 0.60 4.09 1.64; Al(s) -1.52 -0.16 -0.05; Al(l) -1.60 -2.49 1.60; Al(l) -3.87 -0.30 1.62"}}, "notes": ["Past the top further bonds part, to give Ru(CO)3* + 2 CO*, so the path doesn't end at the equation's products.", "Where a top lies below the reactants or the products, the barrier is only the rise to the higher of those."], "doubts": ["Some of these results are doubtful; see the notes after them."], "notes_on_the_results": {"doubts": ["In rev-vdW-DF2 1 of 4 starts of Ru(CO)5* didn't stay as they were. The lowest of those became Ru(CO)3* + 2 CO*, 1.17 eV below the given state, which may be short-lived.", "The top moves an atom of the slab or the layer by 0.8 Å, so it doesn't simply lie on the face as that was cut.", "The layer itself may not last. In rev-vdW-DF2 a structure of it in which a copy rose out of contact with the slab lay 0.27 eV lower, and was set aside."]}, "run_times": ["a search for a fragment's layers with the learned potential PET-MAD (162 atoms): 1,801 s on 16 vCPUs (AMD EPYC).", "anneals by molecular dynamics, and relaxations with a learned potential, and not DFT (150 atoms): 136 s on one shared H100.", "relaxations with a learned potential, and not DFT (150 atoms): 1 s on one shared H100.", "rev-vdW-DF2 relaxation of a slab in our DFT code, 5 runs (150 atoms): 68 to 233 s each on 16 vCPUs (AMD EPYC, Intel Xeon).", "rev-vdW-DF2 single point on a slab in our DFT code, with a search for lower electronic states, 4 runs (150 to 161 atoms): 108 to 929 s each on 16 vCPUs (AMD EPYC, Intel Xeon).", "a search for a fragment's poses with the learned potential PET-MAD (161 atoms): 3,345 s on 16 vCPUs (Intel Xeon).", "a search for a step's saddles with the learned potential PET-MAD (161 atoms): 2,765 s on 16 vCPUs (AMD EPYC).", "rev-vdW-DF2 search for a saddle and its ends in our DFT code, with the learned potential PET-MAD choosing the steps (161 atoms): 10,139 s on 16 vCPUs (Intel Xeon).", "r²SCAN+rVV10 single point on a slab in our DFT code, with a search for lower electronic states, 2 runs (150 to 161 atoms): 590 to 748 s each on 16 vCPUs (Intel Xeon).", "optB88-vdW single point on a slab in our DFT code, with a search for lower electronic states, 2 runs (150 to 161 atoms): 121 to 151 s each on 16 vCPUs (AMD EPYC).", "RPBE single point on a slab in our DFT code, with a search for lower electronic states, 2 runs (150 to 161 atoms): 72 to 76 s each on 16 vCPUs (AMD EPYC).", "rev-vdW-DF2 force constants of an adsorbate by finite differences in our DFT code, 2 runs (161 atoms): 1,200 to 1,405 s each on 16 vCPUs (AMD EPYC)."]}